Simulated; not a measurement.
{"title": "Pd dissolved in CsCl-type RuSi", "series": ["Guests in CsCl-type RuSi, between the sites", "Guests in CsCl-type RuSi, on the Ru site", "Guests in CsCl-type RuSi, on the Si site", "Pd in silicides, between the sites", "Pd in silicides, on a metal's site", "Pd in silicides, on a non-metal's site"], "method": "Plane-wave PAW DFT in our DFT code, in a neutral periodic cell of the ideal crystal, of fixed size, at 0 K, with no zero-point energy or spin–orbit coupling. The learned potential PET-OMat-S 1.0 proposed starting structures, and gives none of the values. r²SCAN relaxed them with quicker settings: a 2×2×2 k-mesh, a smearing of 0.2 eV, coarser grids, larger cores for a host's late metals, and plane waves that fade out around 390 eV. r²SCAN's energies are single points at those structures, on a 6×6×6 mesh (interpolated from a coarser one) with that cutoff at 450 eV and a search for lower electronic and magnetic states, and are extrapolated from a smearing of 0.1 eV to none. PBEsol, RPBE and optB86b-vdW gave single points on the coarse mesh, with spin only where r²SCAN has moments and with those structures stretched to each one's own lattice, and take r²SCAN's correction for the mesh.", "definitions": "A solution energy is that of putting one guest atom in the crystal, and is positive where that costs energy. The guest comes from face-centred cubic Pd. A removed host atom goes to a reservoir at either of two limits. Each is where the host meets that pure element (hexagonal close-packed Ru; diamond-cubic Si) or, if that comes first, where the other element's vacancies cost nothing. Each method has its own limits, which are named as in r²SCAN. These are outer bounds, which ignore antisites, the host's other compounds and any that the guest would form. A relaxation volume is by how much the defect would swell a free crystal, from the cell's pressure. The strain energy is roughly what that swelling would take off the solution energy, and hasn't been taken off. A route's highest saddle includes the making of any vacancy, and so is its activation energy in equilibrium, along its easiest direction. Routes and sites that aren't listed aren't compared, and may be lower.", "known_errors": "These solution energies haven't been checked against measurements. Interstitials' barriers in compounds haven't been checked against measurements. In compounds, activation energies were on average 51% off the measured ones, and 9 of 10 were too high. That misses our mark for the values. In tests, a final mesh 1.6 times as dense moved 9 solution energies by 0.03 eV on average (0.9% of their size, and 0.06 eV at most). Cells of twice the size moved 15 solution energies by 0.05 eV on average (1.4% of their size, and 0.19 eV at most). VASP in our DFT code's place moved 9 solution energies by 0.01 eV on average (0.3% of their size, and 0.03 eV at most).", "doubts": ["Some of these results are doubtful; see the notes after them."], "host": {"name": "CsCl-type RuSi", "structure": "CsCl type", "space_group": "Pm-3m (221)", "r²SCAN lattice constants, Å": [2.914, 2.914, 2.914], "r²SCAN bulk modulus, GPa": 279, "supercell": "108 sites, at least 12.36 Å from their images", "formation energy, eV per atom": {"r²SCAN": -0.65, "PBEsol": -0.71, "RPBE": -0.6, "optB86b-vdW": -0.59}, "r²SCAN mean Bader charges, e": {"Ru": -0.78, "Si": 0.78}, "r²SCAN chemical potentials, in eV from the pure elements'": {"Si-rich": {"Ru": -1.3, "Si": 0.0}}}, "sites": {"on the Ru site": {"solution energy, eV": {"against pure Ru": {"r²SCAN": 1.75, "PBEsol": 1.42, "RPBE": 1.45, "optB86b-vdW": 1.41}, "Ru-rich (where Si vacancies cost nothing)": {"PBEsol": 0.91, "RPBE": 0.71, "optB86b-vdW": 0.84}, "Si-rich": {"r²SCAN": 0.46, "PBEsol": -0.01, "RPBE": 0.24, "optB86b-vdW": 0.24}}, "in r²SCAN": {"guest's nearest atoms' distances, Å": {"Si": [2.59, 2.59, 2.59, 2.59, 2.59, 2.59, 2.59, 2.59], "Ru": [2.88, 2.88, 2.88, 2.88, 2.89, 2.89]}, "guest's Bader charge, e": -0.6, "guest's Bader volume, Å³": 14.8, "guest's moment, μB": 0.0, "relaxation volume, Å³": 3.8, "those distances in the perfect crystal, Å": {"Si": [2.52, 2.52, 2.52, 2.52, 2.52, 2.52, 2.52, 2.52], "Ru": [2.91, 2.91, 2.91, 2.91, 2.91, 2.91]}, "guest's distance from the site, Å": 0.0, "largest move of a host atom, Å": 0.07, "strain energy of the fixed cell, eV": 0.01, "atoms around the guest (x y z from it, Å)": "Si 1.49 1.50 1.50; Si 1.49 -1.50 1.50; Si 1.50 1.50 -1.50; Si -1.50 1.50 1.50; Si 1.50 -1.50 -1.50; Si -1.50 -1.50 1.50; Si -1.50 -1.50 -1.50; Si -1.50 1.50 -1.50; Ru 0.00 2.88 0.00; Ru 2.88 0.00 0.00; Ru -2.88 0.00 0.00; Ru 0.00 -2.88 0.00; Ru 0.00 0.00 -2.89; Ru 0.00 0.00 2.89"}}, "on the Si site": {"solution energy, eV": {"against pure Si": {"r²SCAN": 1.7, "PBEsol": 1.9, "RPBE": 1.69, "optB86b-vdW": 1.64}, "Ru-rich (where Si vacancies cost nothing)": {"PBEsol": 0.98, "RPBE": 1.22, "optB86b-vdW": 1.04}, "Si-rich": {"r²SCAN": 1.7, "PBEsol": 1.9, "RPBE": 1.69, "optB86b-vdW": 1.64}}, "in r²SCAN": {"guest's nearest atoms' distances, Å": {"Ru": [2.62, 2.62, 2.62, 2.62, 2.62, 2.62, 2.62, 2.62], "Si": [2.88, 2.88, 2.88, 2.88, 2.88, 2.88]}, "guest's Bader charge, e": -0.25, "guest's Bader volume, Å³": 13.3, "guest's moment, μB": 0.0, "relaxation volume, Å³": 3.4, "those distances in the perfect crystal, Å": {"Ru": [2.52, 2.52, 2.52, 2.52, 2.52, 2.52, 2.52, 2.52], "Si": [2.91, 2.91, 2.91, 2.91, 2.91, 2.91]}, "guest's distance from the site, Å": 0.0, "largest move of a host atom, Å": 0.1, "strain energy of the fixed cell, eV": 0.01, "atoms around the guest (x y z from it, Å)": "Ru -1.51 -1.51 -1.52; Ru -1.51 1.51 -1.52; Ru 1.51 1.51 -1.52; Ru -1.51 1.51 1.52; Ru -1.51 -1.51 1.52; Ru 1.51 1.51 1.52; Ru 1.51 -1.51 -1.52; Ru 1.51 -1.51 1.52; Si 0.00 2.88 0.00; Si -2.88 0.00 0.00; Si 2.88 0.00 0.00; Si 0.00 -2.88 0.00; Si 0.00 0.00 -2.88; Si 0.00 0.00 2.88"}}, "added, as an interstitial": {"solution energy, eV": {"r²SCAN": 7.53, "PBEsol": 7.46, "RPBE": 6.82, "optB86b-vdW": 6.87}, "agreement": "r²SCAN, PBEsol, RPBE and optB86b-vdW put it from 6.82 to 7.53 eV, a spread of 9% of r²SCAN's value.", "in r²SCAN": {"form": "The guest is on a site of Si, 0.28 Å from its centre. Empty or shared site: Si (2.6 Å from the guest). An atom of Si (2.6 Å from the guest) lies off the sites, 2.13 Å from an atom of Si. An atom of Si (2.6 Å from the guest) lies off the sites, 2.13 Å from an atom of Si.", "guest's nearest atoms' distances, Å": {"Si": [2.57, 2.58, 2.75, 2.76, 3.02, 3.02, 3.09], "Ru": [2.65, 2.65, 2.65, 2.65, 2.75, 2.75, 2.76, 2.76]}, "guest's moment, μB": 0.0, "relaxation volume, Å³": 28.4, "atoms around the guest (x y z from it, Å)": "Si 0.00 1.08 2.34; Si 0.00 -1.06 2.35; Ru 1.86 -1.51 1.13; Ru -1.86 -1.51 1.13; Ru 1.87 1.51 1.12; Ru -1.87 1.51 1.13; Ru -1.52 -1.48 -1.76; Ru 1.52 -1.48 -1.76; Si 0.00 2.75 -0.15; Ru -1.52 1.48 -1.76; Ru 1.52 1.48 -1.76; Si 0.00 -2.76 -0.16; Si -3.00 0.00 -0.33; Si 3.01 0.00 -0.33; Si 0.00 0.00 -3.09", "strain energy of the fixed cell, eV": 0.53}}}, "compared": {"Ru-rich (where Si vacancies cost nothing)": {"lowest of these sites": {"r²SCAN": "Ru site", "PBEsol": "Ru site", "RPBE": "Ru site", "optB86b-vdW": "Ru site"}, "each route's highest saddle over the guest on its lowest site, eV": {"as an interstitial": {"r²SCAN": 7.34, "PBEsol": 6.99, "RPBE": 6.63, "optB86b-vdW": 6.6}, "by Ru vacancies": {"r²SCAN": 4.49, "PBEsol": 5.05, "RPBE": 4.33, "optB86b-vdW": 4.65}, "by Si vacancies": {"r²SCAN": 4.04, "PBEsol": 3.42, "RPBE": 3.39, "optB86b-vdW": 3.17}}, "lowest of these routes": {"r²SCAN": "by Si vacancies", "PBEsol": "by Si vacancies", "RPBE": "by Si vacancies", "optB86b-vdW": "by Si vacancies"}}, "Si-rich": {"lowest of these sites": {"r²SCAN": "Ru site", "PBEsol": "Ru site", "RPBE": "Ru site", "optB86b-vdW": "Ru site"}, "each route's highest saddle over the guest on its lowest site, eV": {"as an interstitial": {"r²SCAN": 7.61, "PBEsol": 7.91, "RPBE": 7.1, "optB86b-vdW": 7.2}, "by Ru vacancies": {"r²SCAN": 4.22, "PBEsol": 4.13, "RPBE": 3.86, "optB86b-vdW": 4.05}, "by Si vacancies": {"r²SCAN": 4.85, "PBEsol": 6.18, "RPBE": 4.8, "optB86b-vdW": 4.98}}, "lowest of these routes": {"r²SCAN": "by Ru vacancies", "PBEsol": "by Ru vacancies", "RPBE": "by Ru vacancies", "optB86b-vdW": "by Ru vacancies"}}}, "notes_on_the_results": {"doubts": ["In r²SCAN the guest and a vacancy on the Ru sites still attract by 0.26 eV when 5.05 Å apart. If that comes from the cell's size, that site's solution, binding and activation energies are off by up to as much.", "In r²SCAN the guest and a vacancy on the Si sites still repel by 0.39 eV when 5.05 Å apart. If that comes from the cell's size, that site's solution, binding and activation energies are off by up to as much.", "The route by Ru vacancies has doubts, which its own record lists.", "The route by Si vacancies has doubts, which its own record lists."]}, "run_times": ["r²SCAN relaxation of the perfect supercell, in our DFT code (108 atoms): 90 s on 16 vCPUs (Intel Xeon).", "r²SCAN single points at the full cutoff, on the fine mesh with a search for lower electronic states, and on the coarse mesh, in our DFT code, 9 runs (108 to 109 atoms): 42 to 62 s each on one H100.", "single points in PBEsol, RPBE, optB86b-vdW, in our DFT code, 4 runs (108 to 109 atoms): 10 to 54 s each on one H100.", "relaxations of a reference crystal or molecule in each functional, in our DFT code, 8 runs (1 to 8 atoms): 6 to 15 s each on 8 vCPUs (AMD EPYC, Intel Xeon).", "a search for single sites' forms with the learned potential PET-OMat-S 1.0, which only proposes structures, 2 runs (108 atoms): 35 to 45 s each on 4 vCPUs (AMD EPYC, Intel Xeon).", "r²SCAN relaxations of one site, in our DFT code, 2 runs (108 atoms): 45 to 75 s each on 8 vCPUs (AMD EPYC 9755, Intel Xeon Platinum 8488C).", "a search for forms and paths with the learned potential PET-OMat-S 1.0, which only proposes structures (109 atoms): 2,156 s on 8 vCPUs (AMD EPYC).", "a stretch of the search for the lowest path, which is many r²SCAN relaxations and elastic bands, in our DFT code (109 atoms): 640 s on one H100."]}